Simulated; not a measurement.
{"material": "amorphous Sb₅Se₈₇Te₈", "nominal_atomic_percent": {"Sb": 5.0, "Se": 87.0, "Te": 8.0}, "how_its_cells_were_made": "A learned potential (a NEP) cooled 6 melts of about 100 atoms (starting temperature 1200 K) at 0.7 K/ps, under 0.3 GPa, and another, PET-MAD, annealed them. VASP, in r²SCAN+rVV10 without spin, then relaxed each glass's atoms and volume at 0 K. The melts were cooled under a load, which was chosen to bring six trial glasses near their measured densities. So fast a quench leaves more disorder than a real glass has, and the composition may really crystallise or unmix.", "cell": "Number 4 of 5. One cell's values scatter about the glass's.", "atoms_in_the_cell": {"Sb": 4, "Se": 85, "Te": 8}, "structure": {"method": "A learned potential's quench, last relaxed in r²SCAN+rVV10 by our DFT code.", "cubic_cell_side_angstrom": 14.494, "positions_angstrom": {"Sb": [[4.54, 7.71, 12.04], [14.28, 10.92, 1.26], [1.92, 13.87, 9.85], [2.95, 12.5, 13.41]], "Se": [[3.58, 5.3, 11.61], [10.07, 2.86, 1.63], [2.15, 8.47, 4.0], [7.68, 12.68, 1.28], [7.2, 6.58, 3.13], [3.91, 0.38, 12.11], [10.01, 9.45, 1.99], [11.52, 1.09, 8.51], [12.06, 9.84, 6.9], [3.66, 8.3, 9.66], [14.39, 1.92, 6.03], [3.1, 6.47, 0.77], [13.44, 7.94, 6.97], [0.98, 2.56, 9.6], [11.66, 6.11, 14.43], [6.98, 7.08, 11.4], [8.89, 5.46, 6.04], [3.37, 4.14, 1.05], [5.85, 13.47, 11.95], [7.49, 0.43, 11.2], [12.4, 4.39, 5.1], [11.96, 11.7, 10.12], [7.85, 9.51, 13.76], [13.71, 8.49, 2.19], [3.32, 11.75, 2.54], [7.56, 0.02, 3.91], [3.42, 0.86, 3.21], [11.62, 1.33, 10.85], [6.57, 9.38, 6.56], [8.52, 9.24, 5.34], [0.96, 14.0, 14.43], [8.79, 3.4, 10.72], [2.0, 10.14, 0.19], [0.18, 6.58, 10.8], [4.49, 8.71, 3.88], [12.55, 11.63, 3.89], [5.19, 6.43, 4.25], [0.87, 6.5, 14.46], [6.74, 6.64, 0.79], [11.4, 12.71, 0.06], [3.95, 2.68, 5.65], [7.6, 1.66, 5.65], [4.14, 13.67, 8.39], [13.13, 14.27, 11.75], [11.69, 8.68, 3.4], [10.5, 6.64, 7.2], [3.57, 2.51, 9.35], [10.42, 2.48, 13.8], [10.7, 0.98, 2.82], [11.49, 5.13, 8.72], [2.04, 3.75, 2.95], [7.83, 4.78, 14.38], [6.89, 3.75, 9.25], [0.27, 3.67, 7.79], [10.22, 3.66, 5.0], [5.13, 10.5, 9.82], [14.36, 3.72, 1.94], [7.58, 0.38, 8.8], [10.94, 9.9, 8.97], [6.07, 3.22, 4.83], [9.65, 13.31, 13.17], [10.09, 5.28, 10.61], [6.28, 11.06, 2.16], [9.21, 11.52, 5.39], [0.91, 7.93, 12.58], [4.18, 0.73, 0.98], [6.44, 1.34, 0.64], [6.29, 3.18, 13.64], [11.76, 9.63, 13.43], [3.93, 13.24, 4.28], [2.09, 11.59, 11.11], [2.29, 6.03, 9.81], [13.08, 0.79, 3.19], [13.22, 5.39, 3.08], [1.04, 8.78, 7.64], [1.42, 0.25, 6.46], [1.51, 10.0, 5.65], [0.47, 1.05, 12.77], [3.84, 3.99, 7.65], [10.85, 7.59, 12.71], [12.53, 13.77, 4.87], [3.98, 11.42, 7.92], [0.98, 12.08, 3.22], [0.46, 13.01, 7.74], [5.69, 10.01, 0.05]], "Te": [[9.76, 13.75, 8.21], [13.49, 10.45, 11.73], [6.87, 6.24, 9.02], [7.54, 10.12, 8.91], [12.49, 3.95, 13.47], [8.58, 11.22, 12.02], [6.69, 12.45, 5.1], [10.17, 12.1, 2.41]]}}, "density": {"method": "The volume that VASP's r²SCAN+rVV10 gave after the learned potential's quench.", "known_error": "It was about 4% under the measured density in 32 chalcogenide glasses and films.", "g_per_cm3": 4.48}, "thermal_conductivity": {"method": "Calculated by the harmonic theory of Allen and Feldman, in r²SCAN+rVV10 without spin, by our plane-wave PAW DFT code. That relaxed the cell's atoms again at its volume, to 0.003 eV/Å, and found its force constants by perturbation theory, at 300 eV and Γ. They were interpolated to 4×4×4 wavevectors, with the long-ranged forces of the Born charges. A mode's diffusivity sums its couplings to the others by the heat flux, and we gave that sum's delta function a Gaussian's standard deviation of 0.34 meV, which is four spacings of the lower half of the modes. The modes have Bose–Einstein statistics, and the structure is frozen at every temperature. Anharmonicity, the long free paths of sound waves, any electrons' heat and a film's interfaces are left out.", "known_error": "It usually reads low, and it failed its check on changes. For about 35 chalcogenide glasses and films at room temperature, it gave a median of about 0.75 of the measured value, and 0.6 to 1.15 for eight in ten. Most bulk selenides read about 0.7, as did Ge₂Sb₂Te₅, the best-measured film, while one laboratory's films and two Te-rich glasses mostly read high. It followed the changes among bulk Ge–Ga–Se glasses, but among like tellurides it did worse than assuming none. Other temperatures are unchecked, and many such glasses soften or crystallise below 600 K.", "at_300_k_w_per_m_k": 0.133, "along_x_y_and_z_at_300_k_w_per_m_k": [0.144, 0.129, 0.127], "by_temperature_w_per_m_k": {"100 K": 0.125, "150 K": 0.13, "200 K": 0.132, "250 K": 0.133, "300 K": 0.133, "400 K": 0.134, "500 K": 0.134, "600 K": 0.134}}, "dielectric_response": {"method": "Perturbation theory in r²SCAN+rVV10 by our DFT code, on one shifted k-point, with the ions' part from the harmonic modes at Γ. One soft mode can dominate that part in a cell.", "known_error": "These weren't checked against measurements, and defect levels in a quenched cell's gap can inflate them. In 99 chalcogenide cells the electronic constant was a median 6% above that of a method in VASP, and the static one 9%. In this cell, the program warned that the k-points may be too few for this response.", "electronic_dielectric_constant": 9.39, "static_dielectric_constant": 14.3, "mean_born_charges_e": {"Sb": 2.74, "Se": -0.23, "Te": 1.09}}, "notes_on_the_results": {"remarks": ["One melt gave no relaxation. The relaxation stalled."]}, "run_times": ["r²SCAN+rVV10 relaxation, perturbation theory with a field and Allen–Feldman sums in our DFT code (97 atoms): 1,067 s on 16 vCPUs (AMD EPYC)."]}